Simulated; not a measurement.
{"formula": "BaPd2Sb2", "space_group": "P2_1/m", "property": "relaxed structure and formation energy", "method": {"name": "r²SCAN+rVV10", "program": "dft"}, "notes": ["A learned potential took the relaxation's first steps, and DFT finished it. No distortion of lower symmetry was looked for, except any that an order of spins or orbitals brings, so the crystal may be unstable against one.", "The values with spin–orbit coupling rest on a further run, with no atom moved. All the others leave it out.", "The hull is built from a list of measured and predicted phases of these elements, in the same method. Most of those were relaxed by a learned potential and then loosely by DFT, which in a few left the potential's cell as it was.", "In our tests the cohesive energies of 22 transition metals missed by 0.4 eV per atom on average, and a compound carries its elements' errors in proportion.", "The states at the Fermi level are averaged over about 0.1 eV.", "A label such as Pd1 counts that element's sites, in the structure's order.", "The formation energy is relative to bcc Ba, fcc Pd (ferromagnetic in r²SCAN+rVV10, unlike the real metal; the moments lower that metal by about 10 meV per Pd atom) and rhombohedral Sb."], "structure": {"cell": {"a": 4.761, "b": 4.737, "c": 10.713, "beta": 90.79}, "sites": [["Ba", "2e", 0.246, 0.25, 0.2446], ["Pd", "2e", 0.249, 0.25, 0.6234], ["Pd", "2e", 0.781, 0.25, 0.0003], ["Sb", "2e", 0.2683, 0.25, 0.8773], ["Sb", "2e", 0.7471, 0.25, 0.4998]], "relaxed_in": "r²SCAN+rVV10", "before_relaxation": {"source": "a calculated one from the Alexandria database", "space_group": "P2_1/m", "cell": {"a": 4.828, "b": 4.801, "c": 10.8, "beta": 90.69}, "sites": [["Ba", "2e", 0.247, 0.25, 0.2445], ["Pd", "2e", 0.2507, 0.25, 0.6237], ["Pd", "2e", 0.7812, 0.25, 0.0006], ["Sb", "2e", 0.2685, 0.25, 0.8782], ["Sb", "2e", 0.7485, 0.25, 0.5007]]}}, "values": {"formation_energy_eV_per_atom": -0.874, "energy_above_hull_meV_per_atom": 0, "cohesive_energy_eV_per_atom": 4.22, "band_gap_eV": 0.0, "states_at_fermi_level_per_eV_per_atom": 0.47, "unenhanced_sommerfeld_coefficient_mJ_per_K2_per_mol_of_atoms": 1.11, "density_g_per_cm3": 8.16, "volume_Å3_per_atom": 24.16, "magnetic_order": "none", "formation_energy_with_spin_orbit_eV_per_atom": -0.869, "band_gap_with_spin_orbit_eV": 0.0, "states_at_fermi_level_with_spin_orbit_per_eV_per_atom": 0.47, "dimensions_of_bonding": 3, "is_polar": false, "nearest_neighbours_Å": {"Pd–Sb": 2.68, "Ba–Pd": 3.4}, "neighbours": {"Ba": "8 Pd at 3.40 to 3.68 Å and 8 Sb at 3.57 to 3.65 Å [1 more Sb at 3.94 Å]", "Pd1": "5 Sb (2 at 2.71, 2 at 2.72 and 1 at 2.73 Å) and 4 Ba (2 at 3.64 and 2 at 3.65 Å)", "Pd2": "4 Sb (1 at 2.68, 2 at 2.72 and 1 at 2.76 Å), 2 Pd at 3.16 Å and 4 Ba (1 at 3.40, 2 at 3.54 and 1 at 3.68 Å) [2 more Pd at 3.57 Å]", "Sb1": "5 Pd (1 at 2.68, 3 at 2.72 and 1 at 2.76 Å) and 4 Ba (2 at 3.57 and 2 at 3.64 Å) [1 more Ba at 3.94 Å]", "Sb2": "4 Pd (2 at 2.71, 1 at 2.72 and 1 at 2.73 Å), 4 Sb (2 at 3.34 and 2 at 3.38 Å) and 4 Ba (1 at 3.60, 2 at 3.62 and 1 at 3.65 Å)"}, "lowest_mixture_of_other_formulas": [{"formula": "BaPd5Sb3", "space_group": "Cmcm", "share_of_atoms": 0.4, "formation_energy_eV_per_atom": -0.691, "structure_is_from": "Alexandria"}, {"formula": "BaPdSb2", "space_group": "Cmcm", "share_of_atoms": 0.356, "formation_energy_eV_per_atom": -0.915, "structure_is_from": "the Materials Project"}, {"formula": "Ba3Pd4Sb4", "space_group": "C2/m", "share_of_atoms": 0.244, "formation_energy_eV_per_atom": -0.958, "structure_is_from": "Alexandria"}], "energy_above_that_mixture_meV_per_atom": -38}, "notes_on_the_results": {"notes": ["Another structure of this formula, one from the Materials Project in space group P4/nmm, lies 1 meV per atom above the crystal, which counts as a tie, and has nearly the same volume.", "The relaxed crystal is itself among the listed phases, one built by analogy with a form of BaPd₂Bi₂.", "No lower state came from starting with parallel or opposed spins."], "on_the_method": {"known_error": "On compounds with a large volume per atom in our tests, it missed measured formation enthalpies by 0.06 eV per atom and volumes by 1.7% on average. Its competing phases and elements may have used any of our builds. Put on one zero, their energies agreed within 0.13 meV per atom in nine of ten, but about one magnetic run in fifty ended in another state."}}, "run_times": {"relaxation_and_ground_state": ["The learned potential PET-MAD, first guess at the structure, which DFT may not use (10 atoms): 13 s on 4 vCPUs (AMD EPYC).", "r²SCAN+rVV10 single point, 2 runs (10 atoms): 22 s (128 k-points, light settings) and 25 s (40 k-points, spin-polarised) on 4 vCPUs (Intel Xeon).", "r²SCAN+rVV10 single point, 9 runs: from 12 s (10 atoms, 128 k-points, spin-polarised, light settings) to 29 s (20 atoms, 64 k-points, spin-polarised, light settings) on 16 vCPUs (Intel Xeon), summing to 2.7 min.", "r²SCAN+rVV10 relaxation (10 atoms, 168 k-points, 5 steps): 20 s on 16 vCPUs (Intel Xeon).", "r²SCAN+rVV10 single point with band energies (10 atoms, 196 k-points, bands at 265 k-points): 21 s on 16 vCPUs (Intel Xeon).", "r²SCAN+rVV10 single point with density of states (10 atoms, 72 k-points, 576-point k-mesh for the density of states): 25 s on 16 vCPUs (Intel Xeon).", "r²SCAN+rVV10+SOC single point with density of states (10 atoms, 72 k-points, 576-point k-mesh for the density of states): 62 s on 16 vCPUs (Intel Xeon).", "Together these used 81 vCPU-minutes."]}}